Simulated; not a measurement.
{"formula": "FeNiPd4", "space_group": "C2/m", "property": "magnetocrystalline anisotropy and orbital moments", "method": {"name": "r²SCAN with spin–orbit coupling, in the projected form, by second variation, summed by tetrahedra", "program": "dft", "known_error": "On 20 ferromagnetic metals in our tests, given their measured structures and orders, it had the measured easy direction for 16 and the anisotropy constant within a factor of two for 10, but another order can reverse its sign. r²SCAN has no unique form for spins that can tilt. On 60 random magnets with small cells, in the DFT code but with smearing, older PAW data and coarser k-meshes, the spin–orbit part in its multicollinear form, which we trust less, differed from the projected form's by a median of 21%, and had the other sign for 6. In the projected form, second variation came within 10% of self-consistent runs for 56 of the 58 of those that had both."}, "notes": ["These values belong to the calculated collinear order, which may well not be the real one, and another order would have others.", "Spin–orbit coupling is added to the collinear state by second variation. In r²SCAN the spin moments within atomic spheres are Fe 3.40, Ni 1.04, Pd1 0.30, Pd2 0.31 μB. The magnetic atoms are taken to be those of Fe and Ni.", "The anisotropy field is 2K/M, the magnetic hardness is √(K/μ₀M²), and the bound on the energy product is for a coercivity as large as that field.", "The anisotropy is for 0 K, and includes the dipolar energy. We haven't tested the orbital moments against measurements.", "An element's sites are numbered as they come in the structure.", "The remaining notes are on the crystal's structure and ground state.", "r²SCAN puts the magnetic metals Cr, Fe and Co too low in energy beside many of their compounds, so one that has been made can seem unstable, most of all where that element is among its competing phases.", "r²SCAN can give a metal moments that are too large, or that the real one lacks, and can choose the wrong order."], "caution": "The crystal's structure or ground state is in some doubt; see the notes after the results.", "structure": {"cell": {"a": 13.727, "b": 2.728, "c": 4.759, "beta": 109.88}, "sites": [["Fe", "2a", 0, 0, 0], ["Ni", "2d", 0, 0.5, 0.5], ["Pd", "4i", 0.1591, 0, 0.8276], ["Pd", "4i", 0.3411, 0, 0.6712]], "relaxed_in": "r²SCAN", "starting_structure": "a calculated one from the Alexandria database"}, "values": {"anisotropy_constant_MJ_per_m3": 0.99, "anisotropy_energy_meV_per_magnetic_atom": 0.26, "easy_axis": "[1 0 0.64]", "hard_axis": "[0.04 0 1]", "direction_is_clear_of_the_k_point_error": true, "anisotropy_field_T": 3.3, "magnetic_hardness_parameter": 1.47, "bound_on_the_energy_product_kJ_per_m3": 115, "spin_magnetisation_T": 0.76, "orbital_moments_μB": {"spins along [1 0 0.64]": {"Fe": 0.066, "Ni": 0.072, "Pd1": 0.031, "Pd2": 0.027}, "spins along b": {"Fe": 0.052, "Ni": 0.059, "Pd1": 0.035, "Pd2": 0.032}}}, "ground_state": {"method": "r²SCAN", "program": "dft", "energy_above_hull_meV_per_atom": 60, "magnetic_order": "ferromagnetic", "kind_of_order_is_decided_in_this_method": false}, "notes_on_the_results": {"notes": ["The easiest direction is [1 0 0.64]. Spins along b cost 0.258 meV per magnetic atom more, and along [0.04 0 1], the hardest, 0.319. The barrier between the first two is K = 0.99 MJ/m³, to within about 0.03 from the k-points and how they are summed.", "In meV per magnetic atom, the energy along b less that along [1 0 0.64] is made of +0.308 from spin–orbit coupling in second variation with smearing, +0.001 from removing the smearing and −0.051 from the dipolar fields between the atoms (without a sample's shape). Half the change in each element's spin–orbit energy is Fe −0.007, Ni +0.144, Pd +0.191. That splits what two elements cause together equally between them, and would add up to the first part if second order were exact.", "Orbital moments are means over a site's atoms, projected on orthogonalised (Löwdin) atomic orbitals, in second variation, and positive where parallel to the atom's spin.", "The dipolar part is summed over the spin density of the run without spin–orbit coupling. It leaves out each atom's field on itself, taking an atom to be all the points that lie nearest to it. With touching spheres as the atoms, it would be −0.050 meV per magnetic atom, in place of −0.051.", "In its projected form, r²SCAN sees the spin density only along the direction that is being tested, so a tilt of the spins away from that direction has no exchange field.", "The finest k-mesh has 16,200 points. The directions' energies are summed on it by tetrahedra, which have no smearing but converge more slowly with the k-mesh. The density, the spin and orbital moments and the elements' shares have a Gaussian smearing of 0.1 eV. The PAW data and the cutoff, of 561 eV, are the defaults of the DFT code.", "The remaining notes are on the crystal's structure and ground state.", "The crystal lies 60 meV per atom above another structure of this formula, one built by analogy with a form of NiPd₄Al, in space group Cmmm.", "The magnetic order is undecided, since the lowest states are too close to rank with confidence."]}, "run_times": {"this_property": ["r²SCAN single point (6 atoms, 600 k-points, spin-polarised): 27 s on 8 vCPUs (Intel Xeon).", "NumPy and SciPy, dipolar sum over the spin density: 2 s on 8 vCPUs (Intel Xeon).", "r²SCAN single point with force-theorem magnetic anisotropy, continued from the converged state, 2 runs (6 atoms, 600 k-points, spin-polarised): 4.0 min (4,800-point k-mesh for the non-self-consistent bands) and 9.2 min (16,200-point k-mesh for the non-self-consistent bands) on 8 vCPUs (Intel Xeon).", "Together these used 1.8 vCPU-hours."]}}